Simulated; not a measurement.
{"formula": "Sc2NTe", "space_group": "R-3m", "property": "electric field gradients and quadrupole couplings", "method": {"name": "r²SCAN", "program": "dft", "known_error": "In our tests on 74 crystals, 83 quadrupole couplings of various elements lay typically 10% from the measured ones, and within 25% four times in five, though small ones can be far off."}, "notes": ["The gradients are for atoms at rest. Vzz is the tensor's principal value of largest size. A coupling is the size of eQVzz/h, for the isotope's tabulated quadrupole moment Q (Stone, IAEA, INDC(NDS)-0833, 2021).", "Spin–orbit coupling is left out, which can move the gradients at and beside Te. In our tests it moved some heavy elements' by next to nothing, and Bi's in Bi₂Se₃ by over half."], "caution": "Some of these results are doubtful; see the notes after them.", "structure": {"cell": {"a": 3.518, "c": 19.409}, "sites": [["Sc", "6c", 0, 0, 0.275], ["N", "3a", 0, 0, 0], ["Te", "3b", 0, 0, 0.5]], "relaxed_in": "r²SCAN", "starting_structure": "a guess, made by putting other elements into a known structure and scaling its cell"}, "values": {"sites": {"Sc": {"Vzz_1e21_V_per_m2": 1.02, "asymmetry": 0.0, "Vzz_axis": "along c", "isotope": "45Sc", "quadrupole_coupling_size_MHz": 5.42, "highest_NQR_line_MHz": 1.16}, "N": {"Vzz_1e21_V_per_m2": -0.31, "asymmetry": 0.0, "isotope": "14N", "quadrupole_coupling_size_MHz": 0.151, "highest_NQR_line_MHz": 0.113}, "Te": {"Vzz_1e21_V_per_m2": 12.3, "asymmetry": 0.0}}}, "ground_state": {"method": "r²SCAN", "program": "dft", "energy_above_hull_meV_per_atom": 268, "magnetic_order": "none"}, "notes_on_the_results": {"notes": ["At N and Te, a coarser mesh of k-points may change the gradient by up to a quarter, or by 0.04 × 10²¹ V/m² where it is small."]}, "run_times": {"this_property": ["r²SCAN single point with electric field gradients (4 atoms, 16,384 k-points): 22 s on 16 vCPUs (Intel Xeon).", "r²SCAN single point with electric field gradients (4 atoms, 6,250 k-points): 16 s on 4 vCPUs (AMD EPYC).", "Together these used 6.9 vCPU-minutes."]}}